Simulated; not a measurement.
{"formula": "BaP10", "space_group": "Cmc2_1", "property": "point defect", "of": {"defect": "S on P's site", "site": ["P", "4a", 0, 0.1879, 0.5779]}, "method": {"name": "r²SCAN supercell at one k-point, searched from several starting structures in PBEsol, corrected for its size, and set against HSE06's band edges", "program": "VASP 6.6.1, with our DFT code for the band edges and the permittivity, and pydefect 0.10.1 for the correction", "known_error": "Twenty donors' levels were 0.15 eV from measured ones on average, but the seven deeper than 0.1 eV were 0.4 off and the worst 1.4; formation energies were 0.5 eV off for Schottky and Frenkel pairs, nearly all in halides, and a like calculation of neutral oxygen vacancies was 0.8 eV off."}, "notes": ["Only the nearest neighbours are listed, so longer bonds may be left out.", "The remaining notes are on the crystal's structure and ground state.", "The gap in r²SCAN is typically 20 to 30% too narrow, by our tests."], "caution": "Some of these results are doubtful; see the notes after them.", "values": {"host_band_gap_eV": 1.95, "stable_charges": [1, -1], "further_charges_may_be_stable": true, "transition_levels": [{"charges": "+1/-1", "above_valence_band_eV": 1.33, "below_conduction_band_eV": 0.62}], "formation_energy_with_fermi_level_at_valence_band_top_eV": {"+1": -0.15, "0": 1.23, "-1": 2.5}, "formation_energy_with_fermi_level_in_mid_gap_eV": 0.82, "growth_for_these_energies": {"favours_the_defect": "most", "chemical_potentials_from_elements_at_0_K_eV": {"S": -1.09, "P": 0.0}, "in_equilibrium_with": ["elemental P", "solid BaS from the Materials Project"]}, "capture_of_a_carrier": {"charge_before": -1, "captures": "hole", "zero_phonon_line_eV": 1.27, "relaxation_energy_eV": 0.37, "mean_phonon_energy_meV": 18, "huang_rhys_factor": 20.6, "classical_barrier_to_nonradiative_capture_eV": 0.56, "emission_peak_if_radiative_eV": 0.91, "emission_width_at_300_K_eV": 0.33}}, "structure": {"cell": {"a": 6.485, "b": 12.864, "c": 12.119}, "sites": [["Ba", "4a", 0, 0.1868, 0], ["P", "4a", 0, 0.0682, 0.4482], ["P", "4a", 0, 0.0907, 0.726], ["P", "4a", 0, 0.1879, 0.5779], ["P", "4a", 0, 0.3901, 0.4005], ["P", "4a", 0, 0.4087, 0.2234], ["P", "4a", 0, 0.4471, 0.9404], ["P", "8b", 0.2453, 0.3746, 0.8409], ["P", "8b", 0.2496, 0.0228, 0.1906]], "relaxed_in": "r²SCAN", "starting_structure": "a calculated one from the Materials Project"}, "ground_state": {"method": "r²SCAN", "program": "our DFT code", "energy_above_hull_meV_per_atom": 0, "magnetic_order": "none"}, "notes_on_the_results": {"notes": ["Charges from +1 to −1 were calculated, in a supercell of 66 atoms whose images lie 11.7 Å apart. There, at one mean-value k-point, away from Γ, VASP relaxed 14 defect structures with PBEsol, and then, with r²SCAN, the best at each charge that the defect held. A relaxation stops, often at its first step in the second functional, once it is predicted to gain under 4 meV more in the first or 8 meV in the second, and that gain is counted. One that runs out of steps may have up to 50 meV left. The size correction (after Kumagai and Oba) uses a static permittivity of 10.1 to 14.3 by axis. Of three sites it is on the one that is lowest at a charge of +1, by 0.96 and 1.03 eV in PBEsol. Its other charges were started only there, and on another site its levels may differ. Of the eight sites that P has, only three were calculated.", "Aligned by the mean electrostatic potential, HSE06's valence-band top lies 0.31 eV below r²SCAN's, and its conduction-band bottom 0.15 eV above r²SCAN's, whose gap is 1.49 eV with the supercell's settings. Unless it is said below, a deep level stays put while those edges move, so its depth changes by that edge's shift.", "The level (+1/−1) takes more than one electron at once, but there the charge 0 lies 0.05 eV higher, so near that a negative U isn't shown.", "At a charge of +1, it has 2 P at 2.15 Å, where P had 2 P at 2.19 Å. At a charge of −1, it has 1 P at 2.05 Å, where P had 2 P at 2.19 Å (of which 1 P is now 3.37 Å away), and lies 1.0 Å off the site.", "At a charge of −1 the defect can capture a hole from the valence-band top, which frees 1.27 eV. The atoms then move, by 4.7 amu^½ Å in mass-weighted distance, and give 0.37 eV to phonons, so the emission peaks at 0.91 eV. Of that relaxation, 0.06 eV is the correction for the cell's size, mostly for the ions' polarisation beyond it. The motion and its forces are only those within the cell. By the forces that set off that motion, the phonons' mean energy is 18 meV, and so the Huang–Rhys factor is 21. That makes the band 0.19 eV wide at half its height in the cold, and 0.33 eV at 300 K. The two states' parabolas cross 0.56 eV up, which is the classical barrier to capture without light. Any error in HSE06's gap passes into these energies. This capture is at the level (0/−1), 1.27 eV above the valence-band top and 0.67 eV below the conduction-band bottom. That isn't among the levels above, since the state at a charge of 0 misses being stable by 0.05 eV where it comes nearest. In that state, with one unpaired electron and 72% of the atoms' spin on one P and one S, it has 1 P at 2.06 Å, where P had 2 P at 2.19 Å (of which 1 P is now 2.78 Å away), and lies 0.4 Å off the site. Stiff modes rule the phonons' mean energy, so the Huang–Rhys factor is a lower bound. In our tests in GaN, this method's emission peaks were 0.15 to 0.9 eV too low.", "With the Fermi level less than 0.15 eV above the valence-band top its energy is below zero, so it would form until it had pushed the Fermi level back."]}, "run_times": {"this_property": ["Our DFT code, r²SCAN single point (22 atoms, 24 k-points): 17 s on 4 vCPUs (Intel Xeon 6975P-C).", "Our DFT code, HSE06 single point with band energies (22 atoms, 75 k-points, bands at 5 k-points): 7.6 min on 32 vCPUs (Intel Xeon).", "Our DFT code, r²SCAN single point with band energies (22 atoms, 75 k-points, bands at 4 k-points): 14 s on 4 vCPUs (AMD EPYC 9R45).", "Our DFT code, r²SCAN DFPT Γ-point phonons, permittivity and Born charges with their ground state (22 atoms, 48 k-points, further k-points of its own for the field's response): 2.4 min on 16 vCPUs (AMD EPYC).", "pydefect, finite-size charge corrections, 14 runs: 2 to 3 s each on 4 vCPUs (AMD EPYC), summing to 31 s.", "Its runs, timed or not, include those on the perfect crystal, and any on an element, but not those behind its hull of competing phases."]}}